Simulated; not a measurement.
{"formula": "Bi2Te3", "space_group": "C2/m", "property": "Bader charges", "method": {"name": "r²SCAN+rVV10, with Bader's analysis of the density", "program": "our DFT code", "known_error": "In our tests on over 100 crystals, our DFT code's and VASP's mean charges of an element differed by 0.01 e in the median, and by about 0.3 e at most, in perchlorates, where our DFT code's match a calculation with all the electrons."}, "notes": ["Sites are numbered by element in the order of the structure's list, and are given only where an element's atoms differ by 0.05 e or more.", "A Bader charge is not an oxidation state: in a salt it's usually smaller, and in an alloy it also counts how the atoms share the space.", "Our own script averages the atoms' charges, and gives any maximum of the density on a bond between two like atoms of a non-metal or metalloid to those atoms.", "The values leave out spin–orbit coupling.", "The remaining notes are on the crystal's structure and ground state.", "A crystal with this formula and space group has been made, but this one began from another, predicted structure, and needn't have the same arrangement of atoms.", "The ground state's two gaps alone don't show whether spin–orbit coupling has inverted the bands.", "Without spin–orbit coupling, the gap in r²SCAN+rVV10 of a compound of Pb, Bi or Po can be far wider than the real one, as it is in PbTe and Bi₂Te₃.", "With spin–orbit coupling a gap in r²SCAN+rVV10 is usually too narrow, unless the bands are inverted, so it needn't be nearer the real one than the gap without."], "structure": {"cell": {"a": 15.362, "b": 4.373, "c": 10.594, "beta": 95.57}, "sites": [["Bi", "4i", 0.1173, 0, 0.4621], ["Bi", "4i", 0.3076, 0, 0.8647], ["Te", "4i", 0.1213, 0, 0.9554], ["Te", "4i", 0.2795, 0, 0.3391], ["Te", "4i", 0.4715, 0, 0.7029]], "relaxed_in": "r²SCAN+rVV10", "starting_structure": "a calculated one from the Open Quantum Materials Database"}, "values": {"mean_charges_e": {"Bi": 0.74, "Te": -0.49}, "charges_of_unlike_sites_e": {"Bi1": 0.69, "Bi2": 0.78, "Te1": -0.46, "Te2": -0.52, "Te3": -0.5}, "mean_basin_volumes_Å3": {"Bi": 27.8, "Te": 40.5}}, "ground_state": {"method": "r²SCAN+rVV10", "program": "our DFT code", "energy_above_hull_meV_per_atom": 24, "magnetic_order": "none"}, "notes_on_the_results": {"notes": ["The remaining notes are on the crystal's structure and ground state.", "The crystal lies 24 meV per atom above another structure of this formula, a measured one (COD 9012064) in space group R-3m."]}, "run_times": {"this_property": ["Our DFT code, r²SCAN+rVV10 single point with Bader charges (10 atoms, 120 k-points): 16 s on 16 vCPUs (AMD EPYC)."]}}